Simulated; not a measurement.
{"material": "amorphous In₇₀Hf₃₀ oxide", "family": "amorphous oxide semiconductors", "design": {"base": "In", "second": "Hf", "second_percent": 30, "third": null, "third_percent": 0, "fourth": null, "fourth_percent": 0}, "nominal_atomic_percent": {"Hf": 11.32, "In": 26.42, "O": 62.26}, "method": "One cell of this glass, which learned potentials quenched from the melt and DFT then relaxed. One cell's values scatter about the glass's. Springs kept the hot anions from pairing. So fast a quench leaves more disorder than a real glass has, and the composition may really crystallise or unmix. VASP then calculated the cells in r²SCAN+rVV10 at one k-point, without spin. A cell counts as relaxed if no force is over 0.15 eV/Å. A learned potential proposes how the ions follow a strain or a field, and directions in which it slides are pinned. That can leave one cell's modulus a fifth too high. The moduli are Voigt's averages, an upper bound. Neighbours are counted within 1.32 times the cation's usual distance to its three nearest anions, and their means are over the cations. The mean bond length averages each kind of bond's median. The formation energy is from the elements' crystals and molecules, whose runs had their own cutoff and k-meshes, with no correction. The electrons' responses are plain r²SCAN's. ε∞ is from our DFT code, by perturbation theory on a 3×3×3 mesh, with the cells as VASP had relaxed them. The ions' part of κ is VASP's, with Born charges from a finite field at one k-point. The spectrum is VASP's, of independent electrons on a 3×3×3 mesh, with the empty bands raised by HSE06's shift. Tauc's line is fitted where α is 30,000 to 200,000 per cm, and no gap is given where it ends well below the cells' lowest transitions. The index is at 633 nm, from our DFT code's ε∞, with that spectrum's dispersion.", "check_against_measurements": {"summary": "Against measurements on dense films and bulk glasses of oxides and oxynitrides, this method's mean error, and its root-mean-square error in a change, were: density 1% low and 5% (45 cases); Young's modulus 18% low and 21% (29 cases); index 1% high and 3% (34 cases); dielectric constant κ 3% low and 37% (76 cases); Tauc gap 13% low and 23% (31 cases, and 1 with no value). Over amorphous materials of all sorts, they were 1% high and 2% for 50 bond lengths, and 1% high and 13% for 53 coordination numbers. No formation energy or thermal conductivity was compared. Those cases had ε∞ from VASP's finite field at one k-point, so the index and κ with our DFT code's ε∞ haven't been compared with measurements.", "properties": {"density": {"bar": "met", "least_change_taken_as_resolved": "12%"}, "Young's modulus": {"bar": "missed, with an error in a change of 21% (23% among films), against a bar of 11% and 64% for predicting no change", "least_change_taken_as_resolved": "26%"}, "refractive index": {"bar": "missed, with an error in a change of 4.1% among films, against a bar of 3.5% and 19% for predicting no change", "least_change_taken_as_resolved": "7%"}, "dielectric constant κ": {"bar": "missed, with an error in a change of 37% (45% among films), against a bar of 15% and 90% for predicting no change", "least_change_taken_as_resolved": "57%"}, "mean bond length": {"bar": "missed, with an error in a change of 2.7% among films, against a bar of 2% and 22% for predicting no change", "least_change_taken_as_resolved": "4%"}, "mean coordination number": {"bar": "missed, with an error in a change of 13% (15% among films), against a bar of 10% and 69% for predicting no change", "least_change_taken_as_resolved": "17%"}}}, "atoms_in_the_cell": {"Hf": 11, "In": 26, "O": 61}, "density_g_per_cm3": 7.227, "youngs_modulus_gpa": 90.11, "mean_coordination": 5.486, "mean_bond_length_angstrom": 2.121, "formation_energy_ev_per_atom": -2.37, "static_dielectric_constant": 15.437, "refractive_index": 2.086, "bulk_modulus_gpa": 94.735, "shear_modulus_gpa": 33.586, "electronic_dielectric_constant": 4.167, "hse06_gap_between_levels_at_gamma_ev": 2.716, "failures": [], "structure_from_the_learned_potential": {"cubic_cell_side_angstrom": 11.113, "positions_angstrom": {"Hf": [[6.065, 5.012, 7.631], [3.929, 4.441, 1.93], [0.691, 6.084, 8.713], [5.937, 7.223, 10.991], [7.493, 9.677, 1.474], [6.336, 4.045, 3.991], [6.467, 4.139, 10.963], [5.287, 7.088, 3.273], [8.479, 1.445, 0.139], [4.305, 10.178, 10.323], [8.996, 6.036, 6.119]], "In": [[3.129, 4.939, 5.864], [9.348, 9.083, 10.086], [2.39, 8.03, 5.381], [9.255, 4.261, 9.213], [0.284, 3.761, 0.651], [4.219, 2.32, 6.673], [6.439, 1.656, 8.768], [2.879, 9.599, 2.443], [8.548, 5.945, 2.007], [8.586, 0.043, 7.364], [8.266, 0.693, 3.832], [5.964, 8.365, 7.069], [3.111, 1.563, 3.961], [5.273, 1.205, 1.451], [0.52, 5.213, 3.508], [3.348, 2.473, 9.926], [0.307, 11.074, 4.943], [1.546, 7.761, 0.372], [7.89, 8.624, 4.649], [0.978, 2.793, 8.005], [3.33, 10.749, 7.292], [8.915, 2.908, 5.998], [3.435, 7.492, 8.53], [0.019, 0.255, 1.74], [10.756, 8.464, 3.05], [0.737, 9.352, 8.247]], "O": [[1.666, 4.727, 7.654], [0.962, 9.585, 1.47], [9.888, 9.838, 8.262], [3.621, 8.09, 3.63], [8.559, 3.444, 11.04], [1.78, 6.107, 4.875], [1.35, 2.916, 10.123], [0.062, 8.062, 9.911], [5.211, 3.976, 5.881], [6.046, 7.767, 4.996], [4.639, 6.222, 1.285], [9.992, 10.545, 3.368], [8.851, 8.057, 2.301], [7.522, 9.598, 6.515], [9.642, 7.609, 4.985], [0.744, 6.951, 2.14], [7.6, 4.551, 6.146], [1.264, 10.635, 6.702], [1.454, 7.565, 7.381], [4.375, 3.643, 0.18], [2.522, 2.987, 5.482], [4.089, 0.601, 5.61], [4.609, 2.712, 3.009], [7.326, 1.637, 6.886], [7.476, 5.915, 0.268], [6.342, 4.046, 1.917], [4.293, 6.083, 7.22], [3.888, 8.766, 6.733], [5.023, 0.042, 8.613], [10.413, 1.878, 0.83], [4.864, 3.129, 8.476], [1.907, 4.206, 2.069], [7.272, 3.886, 8.873], [9.279, 10.487, 0.557], [10.848, 5.116, 10.229], [10.153, 4.673, 2.156], [6.405, 2.023, 10.889], [1.179, 1.039, 3.385], [7.238, 5.827, 3.652], [6.24, 8.077, 1.827], [5.867, 10.387, 0.477], [8.244, 0.683, 9.415], [1.238, 9.278, 4.21], [7.181, 10.104, 3.492], [10.117, 4.669, 5.159], [10.063, 2.842, 7.826], [5.188, 8.357, 9.335], [7.502, 0.84, 1.821], [9.911, 5.916, 7.863], [7.205, 6.69, 7.353], [5.606, 5.652, 9.707], [2.641, 9.637, 9.085], [2.643, 1.595, 8.063], [7.762, 2.63, 4.178], [7.57, 8.5, 10.768], [4.494, 5.268, 3.781], [3.422, 8.799, 0.523], [3.662, 0.8, 11.1], [4.013, 0.112, 2.741], [2.276, 6.52, 9.962], [9.617, 0.871, 5.608]]}}, "structure_relaxed_by_dft": {"cubic_cell_side_angstrom": 11.083, "positions_angstrom": {"Hf": [[6.032, 5.006, 7.617], [3.927, 4.436, 1.96], [0.68, 6.073, 8.676], [5.886, 7.227, 10.968], [7.497, 9.643, 1.462], [6.339, 4.053, 4.03], [6.434, 4.143, 10.947], [5.283, 7.082, 3.282], [8.48, 1.447, 0.133], [4.291, 10.163, 10.293], [8.948, 6.021, 6.074]], "In": [[3.098, 4.923, 5.851], [9.349, 8.971, 10.091], [2.362, 8.011, 5.379], [9.218, 4.281, 9.207], [0.282, 3.759, 0.644], [4.187, 2.305, 6.655], [6.418, 1.659, 8.741], [2.873, 9.561, 2.435], [8.51, 5.914, 1.989], [8.591, 0.048, 7.361], [8.241, 0.69, 3.82], [5.956, 8.366, 7.083], [3.097, 1.568, 3.93], [5.266, 1.205, 1.447], [0.515, 5.161, 3.51], [3.337, 2.492, 9.9], [0.308, 11.03, 4.911], [1.58, 7.681, 0.382], [7.857, 8.612, 4.657], [0.963, 2.775, 7.975], [3.313, 10.707, 7.265], [8.893, 2.893, 5.995], [3.42, 7.462, 8.509], [0.027, 0.227, 1.703], [10.728, 8.417, 3.02], [0.729, 9.351, 8.242]], "O": [[1.66, 4.705, 7.619], [0.972, 9.524, 1.427], [9.858, 9.815, 8.294], [3.618, 8.078, 3.645], [8.531, 3.458, 11.038], [1.754, 6.09, 4.862], [1.339, 2.933, 10.084], [0.093, 8.0, 9.887], [5.178, 3.961, 5.875], [6.01, 7.777, 5.01], [4.603, 6.218, 1.296], [9.954, 10.503, 3.337], [8.866, 8.027, 2.181], [7.534, 9.573, 6.515], [9.614, 7.581, 4.93], [0.774, 6.892, 2.15], [7.55, 4.529, 6.105], [1.262, 10.585, 6.666], [1.424, 7.553, 7.359], [4.367, 3.628, 0.208], [2.488, 2.972, 5.448], [4.07, 0.588, 5.576], [4.634, 2.715, 3.033], [7.303, 1.624, 6.853], [7.443, 5.922, 0.243], [6.328, 4.104, 1.936], [4.273, 6.067, 7.197], [3.875, 8.736, 6.722], [5.018, 0.036, 8.575], [10.405, 1.87, 0.807], [4.845, 3.139, 8.455], [1.905, 4.151, 2.091], [7.243, 3.893, 8.856], [9.271, 10.461, 0.524], [10.808, 5.142, 10.222], [10.121, 4.643, 2.16], [6.39, 2.023, 10.868], [1.168, 1.031, 3.352], [7.256, 5.853, 3.695], [6.24, 8.056, 1.829], [5.857, 10.357, 0.47], [8.236, 0.73, 9.373], [1.228, 9.244, 4.18], [7.151, 10.068, 3.477], [10.083, 4.641, 5.152], [10.02, 2.841, 7.828], [5.177, 8.351, 9.292], [7.499, 0.828, 1.807], [9.873, 5.908, 7.824], [7.192, 6.675, 7.327], [5.559, 5.649, 9.682], [2.626, 9.615, 9.073], [2.629, 1.583, 8.038], [7.758, 2.63, 4.157], [7.522, 8.497, 10.71], [4.496, 5.265, 3.8], [3.464, 8.74, 0.513], [3.637, 0.808, 11.06], [3.985, 0.122, 2.709], [2.284, 6.457, 9.929], [9.607, 0.863, 5.598]]}}, "run_times": ["r²SCAN response to a field in our DFT code, 4 runs (98 atoms): 32 to 38 s each on one H100."]}